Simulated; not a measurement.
{"formula": "AgIn2Ga", "space_group": "P4/mmm", "property": "orbital make-up of the electronic states", "method": {"name": "r²SCAN, with Löwdin's projections of the states", "program": "our DFT code", "known_error": "In our tests on 61 crystals, our DFT code and VASP agreed within 0.05 eV on a centre and 1 point on a share nine times in ten, but another choice of orbitals often changes a share by 10 to 60% of itself, and typically moves a centre by 0.1 eV, or by 0.3 for an early metal's d and 0.7 for a metal's p."}, "notes": ["Our DFT code projects the states on free atoms' orbitals, made orthogonal by Löwdin's method, and our own script averages over energy, so counts and shares are approximate.", "A shell's centre is the mean energy of the middle 80% of its filled states, over all its element's atoms, and its marks are the means around their 10% and 90% points. Its count includes its share of the bonds, so a formally empty shell has one too.", "Energies are from the Fermi level, and states are counted down to −12 eV, or −17 for In 5s, In 5p, Ga 4s and Ga 4p. A shell may have gaps between its marks, so its centre is a mean and needn't be a level. Weight in a distant band can pull a mark far out, and the centre too.", "Densities of states are of both spins, and are converged to about 5%, except beside narrow peaks and in dips. Those at the Fermi level are averaged over about 0.1 eV, so beside a steep edge they take in its tail.", "The rest of the states lies in shells that aren't named, such as most elements' outer s, or in no orbital, as between the atoms. Most metals' empty p shells aren't projected on, so their neighbours' counts and shares take in part of that weight.", "These states are calculated without spin–orbit coupling, which would split In 5p."], "values": {"filled_shells": {"Ag 4d": {"electrons_per_atom": 9.8, "centre_eV": -5.26, "lower_mark_eV": -6.2, "upper_mark_eV": -4.3}, "In 5s": {"electrons_per_atom": 1.2, "centre_eV": -5.16, "lower_mark_eV": -9.0, "upper_mark_eV": -1.1}, "In 5p": {"electrons_per_atom": 2.0, "centre_eV": -3.76, "lower_mark_eV": -8.0, "upper_mark_eV": -0.6}, "Ga 4s": {"electrons_per_atom": 1.4, "centre_eV": -4.81, "lower_mark_eV": -9.1, "upper_mark_eV": -1.0}, "Ga 4p": {"electrons_per_atom": 1.7, "centre_eV": -3.92, "lower_mark_eV": -8.5, "upper_mark_eV": -0.6}}, "states_at_the_fermi_level_per_eV_per_atom": 0.34, "mean_states_per_eV_per_atom_in_ranges_from_the_fermi_level": {"−1.5 to 0 eV": 0.37, "−0.3 to 0 eV": 0.36, "0 to 0.3 eV": 0.34, "0 to 1.5 eV": 0.35}, "shares_at_the_fermi_level_percent": {"In 5p": 47, "Ga 4p": 18, "In 5s": 15, "Ga 4s": 9, "Ag 4d": 3, "the rest": 8}, "states_at_the_fermi_level_per_eV_per_atom_of_its_element": {"Ag 4d": 0.044, "In 5s": 0.11, "In 5p": 0.32, "Ga 4s": 0.12, "Ga 4p": 0.25}}, "structure": {"cell": {"a": 3.154, "c": 8.515}, "sites": [["Ag", "1a", 0, 0, 0], ["In", "2h", 0.5, 0.5, 0.2396], ["Ga", "1b", 0, 0, 0.5]], "relaxed_in": "r²SCAN", "starting_structure": "a calculated one from the Alexandria database"}, "ground_state": {"method": "r²SCAN", "program": "our DFT code", "energy_above_hull_meV_per_atom": 105, "magnetic_order": "none"}, "notes_on_the_results": {"notes": ["Within 1.5 eV of the Fermi level the density of states, per eV and atom and averaged over about 0.1 eV, is highest (0.45) at the upper end of that range. Within 1.5 eV of the Fermi level it is lowest (0.31) at +0.90 eV."]}, "run_times": {"this_property": ["Our DFT code, r²SCAN single point with density of states (4 atoms, 484 k-points, 3,528-point k-mesh for the density of states): 30 s on 4 vCPUs (Intel Xeon)."]}}